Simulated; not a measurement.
{"formula": "Y3Rh2PtZn3", "space_group": "P-62m", "property": "plasma frequency and Fermi velocity", "method": {"name": "r²SCAN", "program": "The DFT code and BoltzTraP2 26.3.1", "known_error": "In our tests on 28 metals, its plasma frequencies missed the measured ones by 13% in the median and were mostly too high, most of all in the magnets Fe and FeSn, at 1.7 and 2.6 times the measured."}, "notes": ["BoltzTraP2 interpolated the bands from 629 irreducible k-points. The sums over the Fermi surface are at 300 K, without spin–orbit coupling. The plasma frequency is Drude's, unscreened. All electrons are taken to have one mean free path λ, which isn't calculated. Correlations that make electrons heavier are left out."], "values": {"plasma_frequency_eV": 3.96, "rms_fermi_velocity_1e5_m_per_s": 4.42, "resistivity_times_mean_free_path_1e-16_ohm_m2": 15.0, "lowest_plasma_frequency_eV": 3.58, "highest_plasma_frequency_eV": 4.63, "resistivity_times_mean_free_path_along_best_axis_1e-16_ohm_m2": 10.7, "resistivity_times_mean_free_path_along_worst_axis_1e-16_ohm_m2": 18.7}, "structure": {"cell": {"a": 7.125, "c": 3.887}, "sites": [["Y", "3f", 0.4093, 0, 0], ["Rh", "2d", "1/3", "2/3", 0.5], ["Pt", "1a", 0, 0, 0], ["Zn", "3g", 0.7497, 0, 0.5]], "relaxed_in": "r²SCAN", "starting_structure": "a calculated one from the Open Quantum Materials Database"}, "ground_state": {"method": "r²SCAN", "program": "dft", "energy_above_hull_meV_per_atom": 25, "magnetic_order": "none"}, "notes_on_the_results": {"notes": ["The plasma frequency is 3.58 eV in the ab plane and 4.63 along c, with a root mean square of 3.96. On their own k-mesh, these sums have 0.58 states per eV and atom at the Fermi level.", "The resistivity times λ is 18.7 × 10⁻¹⁶ Ω m² in the ab plane and 10.7 along c, with a harmonic mean of 15.0."]}, "run_times": {"this_property": ["r²SCAN single point with band energies, 2 runs (9 atoms, 360 k-points): 22 s (bands at 56 k-points) and 26 s (bands at 108 k-points) on 4 vCPUs (AMD EPYC).", "r²SCAN single point with band energies, 5 runs (9 atoms, 360 k-points): from 16 s (bands at 273 k-points) to 23 s (bands at 629 k-points) on 16 vCPUs (AMD EPYC), summing to 95 s.", "BoltzTraP2, band interpolation and Boltzmann transport, 4 runs (9 atoms, 7 bands): from 5 s (108 irreducible k-points) to 9 s (629 irreducible k-points) on 4 vCPUs (AMD EPYC), summing to 27 s.", "Together these used 30 vCPU-minutes."]}}